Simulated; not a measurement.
{"formula": "Sr2VMoO6", "space_group": "Fmm2", "property": "magnetic ground state among collinear orders", "method": {"name": "r²SCAN+U (U = 1 eV on V and 2.7 eV on Mo)", "program": "our DFT code", "known_error": "On oxides and halides with a U in our tests, it told rightly whether a magnet has a net moment or is an antiferromagnet in 158 of 184, missed measured ordered moments by 0.3 μB on average, and gave an order to 10 of 11 that really have none. Its competing phases and elements may have used any of our builds. Put on one zero, their energies agreed within 0.13 meV per atom in nine of ten, but about one magnetic run in fifty ended in another state."}, "notes": ["The moments are spins alone, and a site's is that within a sphere whose radius is about 0.4 of its atom's shortest bond. That holds only a third to three quarters of a 4d or 5d ion's spin.", "A label such as V1 counts that element's sites, in the structure's order.", "In r²SCAN+U, our DFT code puts Mo₂O₃, of which our lists have no measured sample, 0.2 eV per Mo below a mixture of Mo and MoO₂, with the metal at its fitted energy. VASP, whose U acts on other orbitals, puts it 0.1 eV above. So the energy of a reaction in which trivalent Mo changes its valence is unsure by a few tenths of an eV per Mo, which can bear on the energy above the hull.", "The gap in r²SCAN+U may be too narrow, but a U on Mo or W can also open a gap in a crystal that is really a metal."], "caution": "Some of these results are doubtful; see the notes after them.", "values": {"magnetic_order": "antiferromagnetic", "kind_of_order_is_decided_in_this_method": true, "net_moment_μB_per_formula_unit": 0.0, "site_moments_μB": {"V1": [1.34, -1.34], "V2": [0.77, -0.77], "Mo1": [0.95, -0.95], "Mo2": [0.51, -0.51], "O1": [0.03, -0.03]}, "list_of_orders": [{"order": "the ground state's order (spins opposed in all of the V1–V2 pairs at 3.92 Å, all of the Mo1–Mo2 pairs at 3.92 Å, none of the V1–V2 pairs at 3.95 Å, none of the Mo1–Mo2 pairs at 3.95 Å, none of the Mo2–V1 pairs at 3.95 Å and all of the Mo1–V1 pairs at 3.99 Å)", "energy_meV_per_magnetic_atom": -59}, {"order": "spins opposed in none of the V1–V2 pairs at 3.92 Å, none of the Mo1–Mo2 pairs at 3.92 Å, all of the V1–V2 pairs at 3.95 Å, all of the Mo1–Mo2 pairs at 3.95 Å, none of the Mo2–V1 pairs at 3.95 Å and all of the Mo1–V1 pairs at 3.99 Å", "energy_meV_per_magnetic_atom": -58}, {"order": "spins opposed in none of the V1–V2 pairs at 3.92 Å, all of the Mo1–Mo2 pairs at 3.92 Å, all of the V1–V2 pairs at 3.95 Å, none of the Mo1–Mo2 pairs at 3.95 Å, none of the Mo2–V1 pairs at 3.95 Å and all of the Mo1–V1 pairs at 3.99 Å", "energy_meV_per_magnetic_atom": -53}, {"order": "Mo opposed to V (spins opposed in none of the V1–V2 pairs at 3.92 Å, none of the Mo1–Mo2 pairs at 3.92 Å, none of the V1–V2 pairs at 3.95 Å, none of the Mo1–Mo2 pairs at 3.95 Å, all of the Mo2–V1 pairs at 3.95 Å and all of the Mo1–V1 pairs at 3.99 Å)", "energy_meV_per_magnetic_atom": -53}, {"order": "parallel spins", "energy_meV_per_magnetic_atom": 0}, {"order": "spins opposed in all of the V1–V2 pairs at 3.92 Å, all of the Mo1–Mo2 pairs at 3.92 Å, all of the V1–V2 pairs at 3.95 Å, all of the Mo1–Mo2 pairs at 3.95 Å, all of the Mo2–V1 pairs at 3.95 Å and all of the Mo1–V1 pairs at 3.99 Å", "energy_meV_per_magnetic_atom": 22}]}, "structure": {"cell": {"a": 7.863, "b": 7.872, "c": 15.805}, "sites": [["Sr", "8b", 0.25, 0.25, 0], ["Sr", "8b", 0.25, 0.25, 0.2316], ["V", "4a", 0, 0, 0.1153], ["V", "4a", 0, 0, 0.6158], ["Mo", "4a", 0, 0, 0.3657], ["Mo", "4a", 0, 0, 0.8658], ["O", "4a", 0, 0, 0.2399], ["O", "4a", 0, 0, 0.4915], ["O", "4a", 0, 0, 0.7402], ["O", "4a", 0, 0, 0.9917], ["O", "8c", 0, 0.2487, 0.1156], ["O", "8c", 0, 0.249, 0.3659], ["O", "8d", 0.2388, 0, 0.6161], ["O", "8d", 0.2415, 0, 0.8655]], "relaxed_in": "r²SCAN+U (U = 1 eV on V and 2.7 eV on Mo)", "starting_structure": "a calculated one from the Materials Project"}, "ground_state": {"method": "r²SCAN+U", "program": "our DFT code", "energy_above_hull_meV_per_atom": 16}, "notes_on_the_results": {"notes": ["By their coarse meshes of k-points, the list's energies can be several meV off.", "Another structure of this formula, one built by analogy with a form of Sr₂MnMoO₆, in space group I4/m, lies 8 meV per atom below the crystal.", "The lowest calculated mixture of competing phases rests on the fitted energy of Mo, with which that metal's compounds are usually off by 0.1 eV for each of its atoms, and seldom by over 0.3. Alloys and other metal-rich compounds of Mo are left out in r²SCAN+U, and one of them might lower the mixture.", "Spins are opposed in half of the Mo1–Mo2 pairs at 3.93 Å and in half of the V1–V2 pairs at 3.93 Å. The spins form (101) layers 1.8 Å apart, two up and two down. The pairs that O bridges at over 140° are Mo–O–Mo at 3.93 Å (180°), half opposed; V–O–V at 3.93 Å (180°), half opposed; and Mo–O–V at 3.95 Å (180°), half opposed.", "This is the lowest state found from 38 collinear starts. The list's distances and energies, per V or Mo atom, are from rougher runs with fewer k-points, on the structure relaxed from parallel spins. With the two compared states relaxed and with the full k-points, this state lies 62 meV per V or Mo atom below parallel spins. The list leaves out further states, from −50 up. In the list, the state at +22 is a metal.", "The electrons with a U may settle in several states, and this is the lowest that a search found in this cell."]}}